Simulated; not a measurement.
{"formula": "Sr2ZnBiP", "space_group": "P2_1/m", "property": "surface energy and band edges", "of": {"face": "(1 0 -1)", "termination": "Bi, with Sr at 0.93 Å beneath it as cut"}, "method": {"name": "r²SCAN+rVV10 on a slab, with HSE06 for the band edges that are marked so", "program": "dft", "known_error": "In our tests on ten faces, ionisation energies were on average 0.4 eV off in HSE06 and 0.8 in r²SCAN, and up to 1.1 and 1.7 too low (MgO), and seven faces' affinities 0.3 and 0.4 eV off on average, and up to 0.9 and 1.2; the surface energy is untested."}, "notes": ["The cut breaks 13.1 Sr–Bi (3.60 to 3.64 Å) bonds per nm², for the two new faces together.", "The slab is bare and stoichiometric. A learned potential (PET-OMat) chose its cut and starting positions, from which r²SCAN+rVV10 relaxed it, with its middle held. A reconstruction may have been missed.", "The remaining notes are on the crystal's structure and ground state.", "Without spin–orbit coupling, the gap in r²SCAN+rVV10 of a compound of Pb, Bi or Po can be far wider than the real one, as it is in PbTe and Bi₂Te₃.", "With spin–orbit coupling a gap in r²SCAN+rVV10 is usually too narrow, so it needn't be nearer the real one than the gap without."], "values": {"surface_energy_J_per_m2": 0.59, "ionisation_energy_eV": 3.41, "electron_affinity_eV": 2.84, "ionisation_energy_hse06_eV": 3.51, "electron_affinity_hse06_eV": 2.68, "gap_at_face_eV": 0.57, "tensile_surface_stress_averaged_over_directions_N_per_m": -0.6, "outer_atoms_move_out_from_slab_middle_A": {"Bi": -0.2}}, "structure": {"cell": {"a": 7.585, "b": 4.484, "c": 9.378, "beta": 106.74}, "sites": [["Sr", "2e", 0.1946, 0.25, 0.3932], ["Sr", "2e", 0.2259, 0.25, 0.9733], ["Zn", "2e", 0.5191, 0.25, 0.74], ["Bi", "2e", 0.6938, 0.25, 0.3014], ["P", "2e", 0.8286, 0.25, 0.8235]], "relaxed_in": "r²SCAN+rVV10", "starting_structure": "a calculated one from the Alexandria database", "slab": {"atoms": 30, "thickness_A": 20.0, "surface_cell": {"a": 4.48, "b": 10.22, "gamma": 90.0}}}, "ground_state": {"method": "r²SCAN+rVV10", "program": "dft", "energy_above_hull_meV_per_atom": 3, "magnetic_order": "none"}, "notes_on_the_results": {"notes": ["The values leave out spin–orbit coupling, which takes the crystal's gap from 0.57 to 0.43 eV, and can move both band edges."]}, "run_times": {"this_property": ["The learned potential PET-OMat, first guess at the structure, which DFT may not use (10 atoms): 10 s on 4 vCPUs (AMD EPYC).", "The learned potential PET-OMat, screening and relaxations of candidate slabs, 3 runs (at most 128 atoms): from 22 s (1 face) to 4.2 min (15 faces) on 16 vCPUs, summing to 5.4 min.", "r²SCAN+rVV10 relaxation in a fixed cell, 6 runs (15 k-points, cell with vacuum): from 18 s to 53 s (both of those: 20 atoms, 5 steps) on 16 vCPUs, summing to 3.1 min.", "r²SCAN+rVV10 single point, 7 runs: from 4 s (10 atoms, 126 k-points) to 25 s (30 atoms, 28 k-points, cell with vacuum) on 16 vCPUs (AMD EPYC), summing to 1.7 min.", "r²SCAN+rVV10 single point, 5 runs: from 16 s (10 atoms, 105 k-points) to 26 s (20 atoms, 8 k-points, cell with vacuum) on 4 vCPUs (AMD EPYC), summing to 1.7 min.", "r²SCAN+rVV10 single point with band energies, 3 runs (30 atoms, cell with vacuum): from 37 s (28 k-points, bands at 26 k-points) to 39 s (21 k-points, bands at 21 k-points) on 16 vCPUs (AMD EPYC), summing to 1.9 min.", "r²SCAN+rVV10 single point with band energies, 2 runs (10 atoms, bands at 1 k-point): 12 s (50 k-points) and 12 s (72 k-points) on 4 vCPUs (AMD EPYC).", "HSE06 single point with band energies (10 atoms, 50 k-points, bands at 1 k-point): 20 s on 16 vCPUs (AMD EPYC).", "HSE06 single point, 3 runs (20 atoms, cell with vacuum): from 30 s (8 k-points) to 45 s (12 k-points) on 16 vCPUs (AMD EPYC), summing to 1.9 min.", "Together these used 4.0 vCPU-hours.", "These runs were for 3 cuts of its faces together."]}}